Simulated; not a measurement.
{"formula": "Ce4AmN5", "space_group": "I4/mmm", "property": "plasma frequency and Fermi velocity", "method": {"name": "r²SCAN", "program": "The DFT code and BoltzTraP2 26.3.1", "known_error": "In our tests on 28 metals, its plasma frequencies missed the measured ones by 13% in the median and were mostly too high, most of all in the magnets Fe and FeSn, at 1.7 and 2.6 times the measured."}, "notes": ["BoltzTraP2 interpolated the bands from 335 irreducible k-points. The sums over the Fermi surface are at 300 K, without spin–orbit coupling. The plasma frequency is Drude's, unscreened. All electrons are taken to have one mean free path λ, which isn't calculated. Correlations that make electrons heavier are left out.", "In reality an actinide's 5f bands are much changed by spin–orbit coupling and by correlation, which are left out, so these figures are only a rough guide wherever those bands reach the Fermi level.", "These are the figures of the magnetic order that is given, and can change much with that order.", "Where Ce's 4f states lie at the Fermi level, their correlation can make the real velocity and plasma frequency far lower.", "The remaining notes are on the crystal's structure and ground state.", "Nearly all the compounds of Am from which the hull is built are copies of like elements' compounds, so a missing competing phase is likelier than usual.", "r²SCAN leaves the 4f electron of trivalent Ce at the Fermi level, which can make an insulator a metal. A partly filled 4f shell has several states in r²SCAN, and a calculation can end in one that is up to 0.1 eV per atom above the lowest.", "A partly filled 5f shell has several states in r²SCAN, and a calculation can end in one that is up to 0.1 eV per atom above the lowest, with another gap and another ranking of the magnetic orders. In our tests, r²SCAN's volumes for metals with moments on americium ran from 4 to 15% too large. In our tests against measurement, r²SCAN bound trivalent americium too weakly, by about 0.8 eV for each Am atom, and tetravalent by 0.4. So it can make americium divalent where it really isn't.", "The ground state's moments on americium are the spins alone, without the orbital moments that spin–orbit coupling brings. In trivalent americium, the usual kind, the orbital moment cancels the spin, so americium may really have no moment.", "DFT can miss strong correlation in the 5f bands of americium, so the real states at the Fermi level may be quite different.", "r²SCAN can give a metal moments that are too large, or that the real one lacks, and can choose the wrong order."], "caution": "The crystal's structure or ground state is in some doubt; see the notes after the results.", "values": {"plasma_frequency_eV": 2.39, "rms_fermi_velocity_1e5_m_per_s": 2.11, "resistivity_times_mean_free_path_1e-16_ohm_m2": 24.5, "lowest_plasma_frequency_eV": 1.66, "highest_plasma_frequency_eV": 2.68, "resistivity_times_mean_free_path_along_best_axis_1e-16_ohm_m2": 21.5, "resistivity_times_mean_free_path_along_worst_axis_1e-16_ohm_m2": 34.0, "spin_polarisation_of_current_percent": -38}, "structure": {"cell": {"a": 3.581, "c": 25.331}, "sites": [["Ce", "4e", 0, 0, 0.1995], ["Ce", "4e", 0, 0, 0.4015], ["Am", "2a", 0, 0, 0], ["N", "2b", 0, 0, 0.5], ["N", "4e", 0, 0, 0.1011], ["N", "4e", 0, 0, 0.3008]], "relaxed_in": "r²SCAN", "starting_structure": "a guess, made by putting other elements into another crystal's structure, with its cell estimated from like compounds, by learned potentials and a fit to DFT's volumes"}, "ground_state": {"method": "r²SCAN", "program": "dft", "energy_above_hull_meV_per_atom": 2, "magnetic_order": "ferromagnetic", "kind_of_order_is_decided_in_this_method": false}, "notes_on_the_results": {"notes": ["The plasma frequency is 2.68 eV in the ab plane and 1.66 along c, with a root mean square of 2.39.", "The resistivity times λ is 21.5 × 10⁻¹⁶ Ω m² in the ab plane and 34.0 along c, with a harmonic mean of 24.5.", "The mean plasma frequency is 1.33 eV for the majority spin and 1.98 eV for the minority spin, which add in squares. In these sums the two spins have 0.67 and 0.12 states per eV and atom, with root-mean-square velocities of 1.27 and 4.46 × 10⁵ m/s. With one relaxation time, the current's spin polarisation is 38%, in favour of the minority spin.", "The remaining notes are on the crystal's structure and ground state.", "The magnetic order is undecided, since the lowest states are too close to rank with confidence."]}, "run_times": {"this_property": ["r²SCAN single point with band energies, 5 runs (10 atoms, 1,600 k-points, spin-polarised): from 97 s to 2.5 min (both of those: bands at 320 k-points) on 16 vCPUs (Intel Xeon), summing to 10 min.", "BoltzTraP2, band interpolation and Boltzmann transport, 3 runs (10 atoms, 17 bands): from 6 s (63 irreducible k-points) to 7 s (335 irreducible k-points) on 4 vCPUs (AMD EPYC), summing to 19 s.", "Together these used 2.8 vCPU-hours."]}}